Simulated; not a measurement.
{"formula": "Ba2Pd4Si3", "space_group": "Cmce", "property": "electric field gradients and quadrupole couplings", "method": {"name": "r²SCAN", "program": "our DFT code", "known_error": "In our tests on 74 crystals, 83 quadrupole couplings of various elements lay typically 10% from the measured ones, and within 25% four times in five, though small ones can be far off."}, "notes": ["The gradients are for atoms at rest. Vzz is the tensor's principal value of largest size. A coupling is the size of eQVzz/h, for the isotope's tabulated quadrupole moment Q (Stone, IAEA, INDC(NDS)-0833, 2021). A site's number counts its element's sites in the structure's order."], "caution": "Some of these results are doubtful; see the notes after them.", "values": {"sites": {"Ba": {"Vzz_1e21_V_per_m2": -11.8, "asymmetry": 0.18, "Vzz_axis": "towards a neighbouring Pd", "isotope": "137Ba", "quadrupole_coupling_size_MHz": 67.3, "highest_NQR_line_MHz": 33.8}, "Pd1": {"Vzz_1e21_V_per_m2": 8.05, "asymmetry": 0.3, "isotope": "105Pd", "quadrupole_coupling_size_MHz": 129, "highest_NQR_line_MHz": 37.9}, "Pd2": {"Vzz_1e21_V_per_m2": 5.33, "asymmetry": 0.03, "isotope": "105Pd", "quadrupole_coupling_size_MHz": 85.1, "highest_NQR_line_MHz": 25.5}, "Si1": {"Vzz_1e21_V_per_m2": 4.27, "asymmetry": 0.53}, "Si2": {"Vzz_1e21_V_per_m2": 3.95, "asymmetry": 0.63}}}, "structure": {"cell": {"a": 5.552, "b": 16.995, "c": 7.687}, "sites": [["Ba", "8f", 0, 0.1057, 0.3962], ["Pd", "8e", 0.25, 0.4286, 0.25], ["Pd", "8f", 0, 0.2145, 0.0203], ["Si", "4a", 0, 0, 0], ["Si", "8e", 0.25, 0.2824, 0.25]], "relaxed_in": "r²SCAN", "starting_structure": "a guess, made by putting other elements into a known structure and scaling its cell"}, "ground_state": {"method": "r²SCAN", "program": "our DFT code", "energy_above_hull_meV_per_atom": 213, "magnetic_order": "none"}, "notes_on_the_results": {"notes": ["The gradient at Pd1 and Pd2 is what is left of large parts that cancel. In our repeats of gradients over 0.3 × 10²¹ V/m² that passed our other checks, our DFT code's and VASP's sizes differed by over a quarter at 3 of 36 sites of Pd and 12 of 55 of Pt.", "At Pd1, Pd2, Si1 and Si2, a coarser mesh of k-points may change the gradient by up to a quarter, or by 0.04 × 10²¹ V/m² where it is small.", "The remaining notes are on the crystal's structure and ground state.", "The crystal's relaxation moved far from the starting structure."]}, "run_times": {"this_property": ["Our DFT code, r²SCAN single point with electric field gradients, 2 runs (18 atoms): 15 s (270 k-points) and 29 s (540 k-points) on 16 vCPUs (Intel Xeon)."]}}